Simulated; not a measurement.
{"material": "amorphous In₄₉Zn₂₂Sn₁₇W₁₂ oxide", "family": "amorphous oxide semiconductors", "design": {"base": "In", "second": "Zn", "second_percent": 22, "third": "Sn", "third_percent": 17, "fourth": "W", "fourth_percent": 12}, "nominal_atomic_percent": {"In": 18.46, "O": 62.34, "Sn": 6.4, "W": 4.52, "Zn": 8.29}, "method": "One cell of this glass, which learned potentials quenched from the melt and DFT then relaxed. One cell's values scatter about the glass's. Springs kept the hot anions from pairing. So fast a quench leaves more disorder than a real glass has, and the composition may really crystallise or unmix. VASP then calculated the cells in r²SCAN+rVV10 at one k-point, without spin. A cell counts as relaxed if no force is over 0.15 eV/Å. A learned potential proposes how the ions follow a strain or a field, and directions in which it slides are pinned. That can leave one cell's modulus a fifth too high. The moduli are Voigt's averages, an upper bound. Neighbours are counted within 1.32 times the cation's usual distance to its three nearest anions, and their means are over the cations. The mean bond length averages each kind of bond's median. The formation energy is from the elements' crystals and molecules, whose runs had their own cutoff and k-meshes, with no correction. The electrons' responses are plain r²SCAN's. ε∞ is from our DFT code, by perturbation theory on a 3×3×3 mesh, with the cells as VASP had relaxed them. The ions' part of κ is VASP's, with Born charges from a finite field at one k-point. The spectrum is VASP's, of independent electrons on a 3×3×3 mesh, with the empty bands raised by HSE06's shift. Tauc's line is fitted where α is 30,000 to 200,000 per cm, and no gap is given where it ends well below the cells' lowest transitions. The index is at 633 nm, from our DFT code's ε∞, with that spectrum's dispersion.", "check_against_measurements": {"summary": "Against measurements on dense films and bulk glasses of oxides and oxynitrides, this method's mean error, and its root-mean-square error in a change, were: density 1% low and 5% (45 cases); Young's modulus 18% low and 21% (29 cases); index 1% high and 3% (34 cases); dielectric constant κ 3% low and 37% (76 cases); Tauc gap 13% low and 23% (31 cases, and 1 with no value). Over amorphous materials of all sorts, they were 1% high and 2% for 50 bond lengths, and 1% high and 13% for 53 coordination numbers. No formation energy or thermal conductivity was compared. Those cases had ε∞ from VASP's finite field at one k-point, so the index and κ with our DFT code's ε∞ haven't been compared with measurements.", "properties": {"density": {"bar": "met", "least_change_taken_as_resolved": "12%"}, "Young's modulus": {"bar": "missed, with an error in a change of 21% (23% among films), against a bar of 11% and 64% for predicting no change", "least_change_taken_as_resolved": "26%"}, "refractive index": {"bar": "missed, with an error in a change of 4.1% among films, against a bar of 3.5% and 19% for predicting no change", "least_change_taken_as_resolved": "7%"}, "dielectric constant κ": {"bar": "missed, with an error in a change of 37% (45% among films), against a bar of 15% and 90% for predicting no change", "least_change_taken_as_resolved": "57%"}, "mean bond length": {"bar": "missed, with an error in a change of 2.7% among films, against a bar of 2% and 22% for predicting no change", "least_change_taken_as_resolved": "4%"}, "mean coordination number": {"bar": "missed, with an error in a change of 13% (15% among films), against a bar of 10% and 69% for predicting no change", "least_change_taken_as_resolved": "17%"}}}, "atoms_in_the_cell": {"In": 18, "O": 62, "Sn": 6, "W": 5, "Zn": 8}, "density_g_per_cm3": 6.782, "youngs_modulus_gpa": 91.241, "mean_coordination": 5.405, "mean_bond_length_angstrom": 2.074, "formation_energy_ev_per_atom": -1.854, "static_dielectric_constant": 15.88, "refractive_index": 2.141, "tauc_gap_ev": 3.081, "bulk_modulus_gpa": 104.622, "shear_modulus_gpa": 33.677, "electronic_dielectric_constant": 4.361, "hse06_gap_between_levels_at_gamma_ev": 2.809, "failures": [], "structure_from_the_learned_potential": {"cubic_cell_side_angstrom": 10.86, "positions_angstrom": {"In": [[2.387, 8.505, 8.432], [8.095, 4.531, 10.399], [1.719, 10.851, 5.693], [4.294, 8.147, 1.103], [7.502, 2.214, 8.057], [10.053, 8.025, 5.503], [8.32, 8.007, 10.252], [6.4, 1.131, 5.004], [10.447, 6.024, 8.138], [4.368, 3.197, 10.123], [8.654, 1.132, 0.293], [5.416, 6.874, 9.055], [0.395, 3.672, 3.601], [3.717, 0.375, 2.394], [9.403, 0.747, 5.353], [0.564, 3.714, 10.834], [0.75, 7.989, 0.093], [2.707, 5.33, 2.007]], "O": [[2.814, 1.096, 4.225], [1.909, 0.85, 1.284], [9.542, 4.832, 4.032], [7.769, 0.659, 6.766], [7.901, 2.395, 1.937], [8.052, 10.126, 10.141], [5.616, 1.11, 3.061], [2.733, 10.359, 7.497], [7.795, 10.61, 4.152], [8.948, 6.079, 6.304], [0.304, 1.585, 6.33], [10.16, 3.904, 7.034], [2.742, 6.432, 4.075], [6.074, 8.013, 7.479], [4.535, 4.944, 8.797], [9.783, 7.618, 0.869], [3.473, 7.271, 7.109], [6.444, 9.264, 2.345], [5.539, 10.547, 8.635], [2.762, 2.238, 6.76], [0.655, 6.93, 6.515], [7.306, 4.116, 7.094], [4.205, 10.217, 0.451], [9.369, 7.818, 8.434], [8.306, 2.674, 5.07], [1.855, 4.74, 7.734], [5.702, 3.859, 2.964], [6.524, 1.216, 0.262], [0.065, 7.39, 3.659], [5.117, 10.628, 6.072], [1.456, 4.011, 5.4], [6.878, 5.274, 4.694], [10.579, 2.115, 0.956], [7.395, 6.199, 9.391], [4.335, 2.183, 1.169], [2.515, 3.563, 3.078], [0.377, 4.956, 1.897], [5.159, 2.604, 5.599], [0.805, 2.613, 8.977], [5.464, 2.449, 8.27], [10.095, 5.014, 9.944], [10.675, 1.615, 3.618], [5.654, 7.985, 4.606], [0.916, 9.993, 2.97], [2.576, 4.406, 0.055], [6.134, 3.918, 0.325], [4.684, 6.284, 2.143], [8.615, 2.614, 9.67], [3.626, 9.183, 2.81], [1.197, 6.893, 9.258], [8.282, 7.535, 3.376], [10.652, 10.003, 5.568], [3.315, 1.56, 9.396], [8.153, 5.475, 1.45], [1.41, 9.614, 9.946], [9.804, 10.575, 1.395], [2.429, 8.944, 5.238], [3.656, 7.479, 9.997], [2.091, 7.361, 1.555], [4.075, 4.887, 5.617], [8.054, 8.686, 5.77], [6.171, 8.225, 10.724]], "Sn": [[2.337, 5.938, 6.055], [1.956, 8.239, 3.453], [4.188, 0.912, 7.694], [9.697, 6.287, 2.433], [3.333, 2.976, 4.864], [6.05, 10.265, 10.508]], "W": [[8.228, 4.523, 5.484], [7.145, 8.811, 3.901], [0.902, 3.085, 7.28], [0.296, 0.609, 2.128], [6.087, 2.493, 1.869]], "Zn": [[4.902, 6.119, 4.221], [7.819, 7.315, 7.32], [4.294, 8.759, 5.952], [5.209, 4.092, 7.09], [6.722, 9.835, 7.187], [6.318, 5.408, 1.795], [2.741, 5.662, 9.366], [2.555, 0.187, 10.375]]}}, "structure_relaxed_by_dft": {"cubic_cell_side_angstrom": 10.847, "positions_angstrom": {"In": [[2.347, 8.495, 8.41], [8.071, 4.534, 10.369], [1.72, 10.814, 5.676], [4.294, 8.144, 1.113], [7.501, 2.21, 8.04], [10.029, 8.009, 5.507], [8.312, 8.002, 10.23], [6.401, 1.119, 4.991], [10.429, 6.032, 8.132], [4.36, 3.201, 10.106], [8.638, 1.129, 0.307], [5.387, 6.878, 9.048], [0.405, 3.66, 3.589], [3.705, 0.375, 2.396], [9.403, 0.741, 5.341], [0.555, 3.714, 10.819], [0.752, 7.991, 0.119], [2.715, 5.322, 2.003]], "O": [[2.797, 1.1, 4.223], [1.911, 0.838, 1.281], [9.547, 4.827, 4.03], [7.781, 0.653, 6.756], [7.888, 2.429, 1.944], [8.045, 10.119, 10.132], [5.605, 1.1, 3.051], [2.72, 10.35, 7.497], [7.805, 10.602, 4.115], [8.954, 6.091, 6.294], [0.321, 1.578, 6.312], [10.14, 3.908, 6.991], [2.736, 6.41, 4.069], [6.038, 8.013, 7.466], [4.529, 4.944, 8.798], [9.764, 7.603, 0.865], [3.468, 7.244, 7.133], [6.408, 9.248, 2.335], [5.559, 10.547, 8.627], [2.77, 2.265, 6.758], [0.666, 6.939, 6.521], [7.307, 4.117, 7.09], [4.194, 10.207, 0.453], [9.353, 7.837, 8.406], [8.299, 2.669, 5.062], [1.843, 4.742, 7.725], [5.659, 3.863, 2.979], [6.511, 1.208, 0.297], [0.065, 7.384, 3.66], [5.113, 10.622, 6.069], [1.458, 4.014, 5.387], [6.889, 5.28, 4.681], [10.569, 2.096, 0.945], [7.38, 6.2, 9.34], [4.321, 2.197, 1.163], [2.53, 3.557, 3.071], [0.384, 4.956, 1.884], [5.168, 2.6, 5.583], [0.801, 2.616, 8.963], [5.467, 2.446, 8.261], [10.07, 5.002, 9.919], [10.649, 1.611, 3.612], [5.648, 7.961, 4.6], [0.924, 9.977, 2.994], [2.572, 4.403, 0.054], [6.127, 3.92, 0.323], [4.69, 6.28, 2.136], [8.592, 2.606, 9.672], [3.621, 9.175, 2.82], [1.175, 6.889, 9.268], [8.271, 7.523, 3.361], [10.637, 9.974, 5.566], [3.32, 1.558, 9.386], [8.155, 5.458, 1.44], [1.386, 9.611, 9.937], [9.799, 10.537, 1.386], [2.444, 8.908, 5.257], [3.635, 7.491, 9.993], [2.1, 7.354, 1.562], [4.082, 4.885, 5.623], [8.017, 8.684, 5.754], [6.165, 8.206, 10.716]], "Sn": [[2.338, 5.937, 6.047], [1.961, 8.223, 3.462], [4.189, 0.909, 7.684], [9.689, 6.278, 2.432], [3.343, 2.978, 4.856], [6.043, 10.251, 10.504]], "W": [[8.237, 4.516, 5.481], [7.136, 8.8, 3.892], [0.904, 3.085, 7.257], [0.297, 0.596, 2.127], [6.07, 2.498, 1.872]], "Zn": [[4.927, 6.081, 4.215], [7.778, 7.278, 7.309], [4.328, 8.725, 5.976], [5.204, 4.09, 7.088], [6.751, 9.819, 7.181], [6.321, 5.401, 1.795], [2.727, 5.667, 9.359], [2.538, 0.191, 10.356]]}}, "run_times": ["r²SCAN response to a field in our DFT code, 3 runs (98 to 99 atoms): 29 to 34 s each on one H100."]}